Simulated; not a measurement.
{"material": "amorphous Al₂Sr₂O₅ on monolayer WS₂", "family": "amorphous insulators on monolayer channels", "design": {"channel": "WS2", "host": "Sr", "guest": "Al", "share": 0.5, "nitrogen": 0}, "what": "one periodic stack of amorphous Al₂Sr₂O₅ and monolayer WS₂, with two interfaces", "formula": "Al28Sr28W12H8O74S24", "method": "A stack is periodic, with one perfect trigonal prismatic sheet of 12 formula units between the two faces of a film of the insulator. The film was melted and quenched alone by the learned potential PET-MAD, with every mass set to 25 u, and four hydrogens on each face, which extra anions balance (two H₂O in an oxide). Restraints kept it within 21 Å, the anions apart, and each hydrogen on an anion near its face. That potential, with D3's dispersion, laid the sheet on the film and set the stack's height. Then r²SCAN+rVV10 relaxed its atoms for up to about eight steps at Γ, and r²SCAN at one other k-point lined up the sheet and the film's middle by the potentials at their atoms. The insulator's edges are medians over 6 cells of the glass alone, which PET-MAD quenched and r²SCAN relaxed. They are from PBE0 with 1/ε∞ of exact exchange, in one snapshot of PET-MAD's zero-point and 300 K vibrations. The sheet is cut from the 2H crystal, as r²SCAN+rVV10 relaxes that. Its edges are the free sheet's in HSE06, each moved as spin–orbit coupling moves r²SCAN's. The code is our DFT code, but for the crystal, the spin–orbit shifts and the glass's ε∞, which are VASP's.", "check_against_measurements": {"summary": "This method failed its check, against 20 barriers for holes by photoemission on MoS₂ and WS₂ of one or more layers. A change of insulator was 1.31 eV off (root mean square), where 0.5 was allowed and predicting no change gives 1.28. The values were 1.0 eV off, and the worst, one each of TiO₂ and ZnO, 2.5 eV. Three changes of channel on silica were 0.95 eV off, against 0.57. Six conduction edges by internal photoemission were from 0.4 eV too low to 1.4 eV too high. These figures are from before hydrogen was tethered to the anions in the melt. The channel's gap, which the barrier for electrons subtracts, is unchecked, as are the density, the permittivity and the bonds.", "properties": {}}, "caveats": ["The barriers rest on the dipoles of the film's faces, which the potential and the assumed amount of hydrogen set, and the standard errors leave that out. The potential feels no long-range field, and nothing keeps a film unpolarised. So a stack's barriers are for the film's middle, between faces whose own can differ by 2 eV. An insulator that is grown on a sheet may meet it quite differently, and its screening of the sheet's gap isn't included.", "A stack has a gap if r²SCAN gives it over 0.3 eV at its one k-point. The others are averaged in, and the mean is unsound if they are the majority.", "By our own rule, a cell is partly crystallised if its cations' strongest Bragg peak is over half a perfect crystal's. Glassy ones have 0.15 to 0.4 of it, and some lie between.", "The hybrid's gaps of these glasses can miss those of real films by about 2 eV either way. Silica's is 9.9 eV against a measured 8.9 (Afanas'ev and Stesmans, 2000).", "The quick quench leaves defects in some films, such as molecules of water, or silicon with under four anions."], "against_photoemission": "This very pair wasn't compared. In the check's Al₂O₃ on monolayer WS₂, the barrier for holes is 0.32 eV above one group's measured value. This design may miss by another amount.", "this_stack": {"electron_barrier_ev": 3.192, "hole_barrier_ev": 0.86, "r2scan_gap_at_one_k_point_ev": 1.311}, "mean_of_all_stacks": {"electron_barrier_ev": 3.237, "hole_barrier_ev": 0.817, "percent_with_a_gap": 100.0}, "partly_crystallised": false, "strongest_bragg_peak_of_the_cations": 0.219, "closest_pair_across_without_hydrogen": {"atoms": "S–O", "angstrom": 2.8}, "hydrogens_on_no_anion": 0, "oxygens_with_two_or_more_hydrogens": 0, "quench_ps": 14.7, "structure_from_learned_potential": {"lattice_angstrom": [[10.97, 0.0, 0.0], [-5.485, 9.5, 0.0], [0.0, 0.0, 26.587]], "sites_fractional": [["W", 0.193, 0.6778, 0.0531], ["S", 0.8584, 0.3445, 0.9937], ["S", 0.8594, 0.3448, 0.1115], ["W", 0.3582, 0.0097, 0.0531], ["S", 0.0258, 0.6774, 0.994], ["S", 0.0262, 0.6778, 0.111], ["W", 0.193, 0.177, 0.0523], ["S", 0.8583, 0.8428, 0.994], ["S", 0.8597, 0.844, 0.1114], ["W", 0.3583, 0.5099, 0.054], ["S", 0.0259, 0.1768, 0.9933], ["S", 0.0269, 0.1798, 0.1099], ["W", 0.5239, 0.8442, 0.0544], ["S", 0.1941, 0.5122, 0.9943], ["S", 0.1909, 0.5098, 0.112], ["W", 0.525, 0.3429, 0.0527], ["S", 0.1924, 0.0096, 0.9939], ["S", 0.1915, 0.0109, 0.1119], ["W", 0.6935, 0.6772, 0.0536], ["S", 0.3595, 0.3447, 0.9945], ["S", 0.3583, 0.3427, 0.1117], ["W", 0.8594, 0.01, 0.0526], ["S", 0.527, 0.6788, 0.9973], ["S", 0.5261, 0.677, 0.1127], ["W", 0.693, 0.1782, 0.0528], ["S", 0.359, 0.8436, 0.9947], ["S", 0.3576, 0.8441, 0.1127], ["W", 0.8591, 0.5101, 0.0528], ["S", 0.5251, 0.1763, 0.9939], ["S", 0.5261, 0.177, 0.111], ["W", 0.0257, 0.8443, 0.0527], ["S", 0.6921, 0.5105, 0.9946], ["S", 0.6914, 0.5089, 0.1114], ["W", 0.0252, 0.345, 0.052], ["S", 0.6907, 0.0087, 0.995], ["S", 0.6938, 0.0117, 0.112], ["Sr", 0.4824, 0.9008, 0.7342], ["O", 0.2594, 0.7782, 0.5153], ["O", 0.7459, 0.5038, 0.5573], ["Al", 0.682, 0.4954, 0.4958], ["O", 0.8574, 0.8775, 0.6278], ["Al", 0.7869, 0.8671, 0.5673], ["O", 0.8107, 0.0356, 0.5517], ["O", 0.9773, 0.0434, 0.214], ["Sr", 0.6824, 0.6252, 0.7524], ["Sr", 0.0022, 0.699, 0.5366], ["Sr", 0.1096, 0.2266, 0.8468], ["O", 0.8768, 0.1854, 0.2799], ["O", 0.7647, 0.7153, 0.3824], ["O", 0.3996, 0.2136, 0.3121], ["Al", 0.4407, 0.5308, 0.4345], ["Al", 0.2558, 0.0514, 0.8018], ["O", 0.1686, 0.7775, 0.8631], ["Sr", 0.2201, 0.4773, 0.5368], ["Al", 0.8456, 0.0392, 0.7703], ["O", 0.6185, 0.3234, 0.4739], ["O", 0.6664, 0.2237, 0.6252], ["O", 0.1491, 0.1534, 0.6435], ["O", 0.004, 0.9641, 0.3295], ["Al", 0.6175, 0.8462, 0.4015], ["Al", 0.8256, 0.8431, 0.3359], ["Sr", 0.5625, 0.5134, 0.5997], ["Sr", 0.729, 0.476, 0.3776], ["O", 0.7693, 0.7728, 0.2743], ["Sr", 0.6965, 0.0354, 0.8722], ["O", 0.541, 0.9495, 0.4174], ["O", 0.9849, 0.3598, 0.6692], ["O", 0.2657, 0.3834, 0.3095], ["O", 0.4607, 0.4232, 0.3883], ["Al", 0.5812, 0.1529, 0.4477], ["Sr", 0.4055, 0.6105, 0.896], ["Sr", 0.7679, 0.5256, 0.8757], ["O", 0.3736, 0.3611, 0.8761], ["O", 0.6794, 0.2707, 0.2744], ["Sr", 0.9592, 0.0867, 0.4815], ["O", 0.5922, 0.3998, 0.6847], ["Sr", 0.2978, 0.3541, 0.6953], ["O", 0.5545, 0.1916, 0.385], ["Al", 0.5235, 0.2391, 0.6502], ["Al", 0.987, 0.8997, 0.8181], ["O", 0.468, 0.8535, 0.8826], ["O", 0.5996, 0.7587, 0.5765], ["Al", 0.5408, 0.3036, 0.2668], ["O", 0.4327, 0.2529, 0.214], ["O", 0.4595, 0.7545, 0.259], ["O", 0.3503, 0.5381, 0.6198], ["Sr", 0.2921, 0.812, 0.423], ["O", 0.1087, 0.9299, 0.7657], ["O", 0.4698, 0.6787, 0.3999], ["O", 0.9916, 0.2081, 0.7598], ["O", 0.9246, 0.4231, 0.3389], ["O", 0.7081, 0.9101, 0.3435], ["Al", 0.4837, 0.7148, 0.6292], ["Al", 0.0001, 0.3603, 0.7339], ["O", 0.2511, 0.9755, 0.3752], ["O", 0.3149, 0.2267, 0.7822], ["O", 0.6444, 0.6592, 0.8896], ["O", 0.4406, 0.9657, 0.3093], ["Sr", 0.7068, 0.9503, 0.246], ["Sr", 0.3518, 0.2398, 0.4707], ["O", 0.3913, 0.0098, 0.8082], ["O", 0.0259, 0.6858, 0.6819], ["Al", 0.2825, 0.5537, 0.7892], ["O", 0.2104, 0.6632, 0.3319], ["O", 0.8291, 0.6117, 0.4594], ["O", 0.8303, 0.9036, 0.7303], ["Sr", 0.0708, 0.9189, 0.6757], ["O", 0.6268, 0.4845, 0.2818], ["Al", 0.3266, 0.2978, 0.3491], ["Al", 0.0457, 0.5898, 0.2982], ["O", 0.9322, 0.6584, 0.3016], ["Sr", 0.169, 0.6012, 0.6459], ["O", 0.2136, 0.9856, 0.5688], ["O", 0.4142, 0.259, 0.606], ["O", 0.8822, 0.7171, 0.8169], ["Sr", 0.0654, 0.8997, 0.251], ["Al", 0.3391, 0.9547, 0.538], ["O", 0.1838, 0.2256, 0.5374], ["Sr", 0.9376, 0.163, 0.6251], ["O", 0.1923, 0.1899, 0.392], ["Al", 0.3445, 0.8499, 0.842], ["Sr", 0.7716, 0.2888, 0.5413], ["O", 0.2, 0.4715, 0.8442], ["O", 0.4967, 0.0059, 0.5707], ["O", 0.2621, 0.4562, 0.4507], ["O", 0.7694, 0.2886, 0.8618], ["O", 0.6875, 0.9948, 0.6617], ["O", 0.3224, 0.7305, 0.7924], ["O", 0.6081, 0.4227, 0.8087], ["O", 0.0057, 0.4693, 0.2463], ["O", 0.6917, 0.0438, 0.7818], ["O", 0.1948, 0.7639, 0.2466], ["Al", 0.8368, 0.78, 0.449], ["O", 0.4653, 0.0784, 0.6833], ["Al", 0.1103, 0.0052, 0.3829], ["Al", 0.7396, 0.8707, 0.6738], ["O", 0.5313, 0.518, 0.4886], ["O", 0.1417, 0.016, 0.855], ["Sr", 0.139, 0.4271, 0.3739], ["O", 0.8649, 0.6568, 0.2033], ["O", 0.5891, 0.7029, 0.6785], ["O", 0.4153, 0.0506, 0.4803], ["O", 0.8874, 0.4161, 0.7583], ["Sr", 0.7319, 0.1365, 0.3596], ["O", 0.889, 0.9891, 0.829], ["O", 0.7344, 0.8704, 0.45], ["Sr", 0.5817, 0.9104, 0.5087], ["O", 0.415, 0.8206, 0.6469], ["O", 0.7527, 0.1736, 0.4584], ["Sr", 0.0556, 0.6669, 0.7734], ["Al", 0.343, 0.7932, 0.2877], ["Al", 0.8591, 0.3336, 0.2781], ["Sr", 0.64, 0.2431, 0.771], ["O", 0.8636, 0.8185, 0.5204], ["Sr", 0.5044, 0.6103, 0.3111], ["Al", 0.7883, 0.6258, 0.2634], ["O", 0.4275, 0.5228, 0.7823], ["O", 0.1835, 0.4934, 0.7344], ["Al", 0.4368, 0.3834, 0.8124], ["Al", 0.5515, 0.0226, 0.6337], ["Al", 0.2348, 0.1528, 0.5874], ["O", 0.012, 0.9204, 0.4355], ["Sr", 0.8388, 0.4607, 0.6543], ["O", 0.0123, 0.4749, 0.5671], ["Sr", 0.1036, 0.295, 0.2379], ["Al", 0.413, 0.0792, 0.3459], ["H", 0.972, 0.0268, 0.1785], ["H", 0.9064, 0.5994, 0.1961], ["H", 0.1949, 0.7185, 0.2156], ["H", 0.4726, 0.2587, 0.1814], ["H", 0.1503, 0.8509, 0.8748], ["H", 0.7194, 0.7451, 0.8755], ["H", 0.8471, 0.3294, 0.838], ["H", 0.3987, 0.3077, 0.898]]}, "structure_after_r2scan": {"lattice_angstrom": [[10.97, 0.0, 0.0], [-5.485, 9.5, 0.0], [0.0, 0.0, 26.587]], "sites_fractional": [["W", 0.2211, 0.736, 0.053], ["S", 0.8876, 0.4027, 0.9938], ["S", 0.8874, 0.4012, 0.1126], ["W", 0.3866, 0.0676, 0.0529], ["S", 0.0533, 0.7348, 0.9942], ["S", 0.0549, 0.7356, 0.1121], ["W", 0.2198, 0.2339, 0.0535], ["S", 0.8865, 0.9003, 0.994], ["S", 0.8863, 0.8997, 0.1121], ["W", 0.3872, 0.5693, 0.0537], ["S", 0.0535, 0.2341, 0.994], ["S", 0.0538, 0.2355, 0.1123], ["W", 0.5529, 0.9018, 0.0536], ["S", 0.2206, 0.569, 0.9941], ["S", 0.2198, 0.5686, 0.1124], ["W", 0.554, 0.4013, 0.053], ["S", 0.2203, 0.0682, 0.9938], ["S", 0.2209, 0.0679, 0.1123], ["W", 0.7202, 0.7337, 0.0533], ["S", 0.3867, 0.4016, 0.995], ["S", 0.3867, 0.4021, 0.1121], ["W", 0.8873, 0.0673, 0.0534], ["S", 0.5553, 0.7368, 0.9952], ["S", 0.5542, 0.7355, 0.1128], ["W", 0.7218, 0.2359, 0.0528], ["S", 0.3873, 0.9018, 0.9938], ["S", 0.3866, 0.902, 0.1127], ["W", 0.8868, 0.5677, 0.0538], ["S", 0.554, 0.2347, 0.9936], ["S", 0.555, 0.2342, 0.1115], ["W", 0.0542, 0.902, 0.0532], ["S", 0.721, 0.5676, 0.9944], ["S", 0.7183, 0.5663, 0.1122], ["W", 0.0536, 0.4018, 0.0529], ["S", 0.7205, 0.0678, 0.9945], ["S", 0.7208, 0.0688, 0.1124], ["Sr", 0.4733, 0.8838, 0.734], ["O", 0.2412, 0.7636, 0.513], ["O", 0.7324, 0.4891, 0.5551], ["Al", 0.6688, 0.4812, 0.4937], ["O", 0.8415, 0.853, 0.6268], ["Al", 0.7737, 0.8515, 0.567], ["O", 0.8064, 0.0239, 0.5526], ["O", 0.0653, 0.0648, 0.2079], ["Sr", 0.6794, 0.6027, 0.7481], ["Sr", 0.9898, 0.6909, 0.5336], ["Sr", 0.1076, 0.2099, 0.8445], ["O", 0.8666, 0.1663, 0.2789], ["O", 0.7541, 0.7072, 0.3783], ["O", 0.402, 0.2047, 0.3112], ["Al", 0.4313, 0.5169, 0.4343], ["Al", 0.2532, 0.033, 0.8028], ["O", 0.1627, 0.7565, 0.866], ["Sr", 0.2081, 0.4716, 0.5366], ["Al", 0.8415, 0.0198, 0.769], ["O", 0.6044, 0.3094, 0.4706], ["O", 0.6536, 0.2066, 0.6228], ["O", 0.131, 0.1354, 0.6445], ["O", 0.9913, 0.9639, 0.3335], ["Al", 0.6027, 0.8321, 0.399], ["Al", 0.8131, 0.8391, 0.3324], ["Sr", 0.5469, 0.4984, 0.5977], ["Sr", 0.7186, 0.4639, 0.376], ["O", 0.7643, 0.77, 0.2708], ["Sr", 0.6907, 0.0081, 0.8702], ["O", 0.5267, 0.9339, 0.4165], ["O", 0.956, 0.3453, 0.6761], ["O", 0.2596, 0.3666, 0.3132], ["O", 0.4584, 0.411, 0.3891], ["Al", 0.5662, 0.137, 0.4449], ["Sr", 0.4172, 0.589, 0.8956], ["Sr", 0.774, 0.5022, 0.8714], ["O", 0.3759, 0.3374, 0.8766], ["O", 0.6622, 0.2412, 0.2621], ["Sr", 0.9669, 0.0647, 0.4868], ["O", 0.5918, 0.3888, 0.6845], ["Sr", 0.2892, 0.3329, 0.6959], ["O", 0.56, 0.1721, 0.3794], ["Al", 0.5171, 0.2261, 0.6514], ["Al", 0.9835, 0.8823, 0.8183], ["O", 0.4608, 0.8267, 0.8848], ["O", 0.5857, 0.7459, 0.5756], ["Al", 0.5374, 0.2965, 0.2635], ["O", 0.4166, 0.2617, 0.215], ["O", 0.4302, 0.7182, 0.2587], ["O", 0.3352, 0.524, 0.6188], ["Sr", 0.2769, 0.8018, 0.4223], ["O", 0.1058, 0.9134, 0.7664], ["O", 0.4582, 0.662, 0.3983], ["O", 0.9887, 0.1872, 0.758], ["O", 0.9046, 0.4013, 0.337], ["O", 0.6873, 0.8972, 0.3403], ["Al", 0.4688, 0.7003, 0.6283], ["Al", 0.9928, 0.344, 0.7393], ["O", 0.2416, 0.9576, 0.3641], ["O", 0.3107, 0.208, 0.7824], ["O", 0.6587, 0.6458, 0.8935], ["O", 0.4269, 0.9443, 0.3003], ["Sr", 0.6383, 0.9536, 0.2557], ["Sr", 0.3435, 0.2317, 0.4744], ["O", 0.3862, 0.9888, 0.8111], ["O", 0.0053, 0.6645, 0.6848], ["Al", 0.2805, 0.536, 0.7906], ["O", 0.1904, 0.6448, 0.3317], ["O", 0.8124, 0.5977, 0.4566], ["O", 0.8235, 0.8855, 0.7279], ["Sr", 0.0512, 0.9002, 0.6778], ["O", 0.6347, 0.4758, 0.2806], ["Al", 0.3245, 0.2816, 0.351], ["Al", 0.0251, 0.5677, 0.2983], ["O", 0.9297, 0.6548, 0.3027], ["Sr", 0.1548, 0.5821, 0.6503], ["O", 0.2039, 0.9786, 0.5655], ["O", 0.4004, 0.2457, 0.6103], ["O", 0.8766, 0.7003, 0.8161], ["Sr", 0.0981, 0.9104, 0.2632], ["Al", 0.3258, 0.9404, 0.5355], ["O", 0.1778, 0.2201, 0.54], ["Sr", 0.9213, 0.1535, 0.6283], ["O", 0.1962, 0.1714, 0.3955], ["Al", 0.3379, 0.8267, 0.8441], ["Sr", 0.7602, 0.2756, 0.5396], ["O", 0.2063, 0.4552, 0.8468], ["O", 0.4811, 0.9872, 0.5689], ["O", 0.2527, 0.4401, 0.4508], ["O", 0.7609, 0.258, 0.867], ["O", 0.6745, 0.977, 0.6604], ["O", 0.3165, 0.7115, 0.793], ["O", 0.607, 0.4034, 0.8072], ["O", 0.9895, 0.4514, 0.2457], ["O", 0.6871, 0.0237, 0.7805], ["O", 0.1802, 0.7445, 0.2436], ["Al", 0.8263, 0.768, 0.4446], ["O", 0.459, 0.0653, 0.684], ["Al", 0.1054, 0.9886, 0.3835], ["Al", 0.726, 0.8521, 0.6727], ["O", 0.5199, 0.5064, 0.4892], ["O", 0.1372, 0.9976, 0.8558], ["Sr", 0.1391, 0.4242, 0.3743], ["O", 0.8698, 0.6453, 0.2027], ["O", 0.5736, 0.6862, 0.6779], ["O", 0.3993, 0.0366, 0.477], ["O", 0.895, 0.3976, 0.7757], ["Sr", 0.7632, 0.1348, 0.3709], ["O", 0.8856, 0.9714, 0.8277], ["O", 0.7363, 0.8726, 0.4436], ["Sr", 0.582, 0.9061, 0.5068], ["O", 0.4002, 0.8055, 0.6469], ["O", 0.7354, 0.1578, 0.4608], ["Sr", 0.0525, 0.6518, 0.7742], ["Al", 0.3183, 0.7641, 0.2863], ["Al", 0.8413, 0.3099, 0.2752], ["Sr", 0.6444, 0.2273, 0.7698], ["O", 0.8474, 0.8064, 0.5177], ["Sr", 0.5024, 0.5938, 0.3101], ["Al", 0.7916, 0.627, 0.262], ["O", 0.4274, 0.5068, 0.7841], ["O", 0.1785, 0.4717, 0.7361], ["Al", 0.4358, 0.3641, 0.812], ["Al", 0.5365, 0.0049, 0.6325], ["Al", 0.2226, 0.1405, 0.5893], ["O", 0.0121, 0.8949, 0.436], ["Sr", 0.8295, 0.4536, 0.6446], ["O", 0.9987, 0.465, 0.5708], ["Sr", 0.1027, 0.2812, 0.2423], ["Al", 0.4151, 0.0636, 0.3406], ["H", 0.9711, 0.0052, 0.1953], ["H", 0.9151, 0.5891, 0.2018], ["H", 0.1745, 0.6926, 0.2136], ["H", 0.4474, 0.2791, 0.1809], ["H", 0.1453, 0.8319, 0.8761], ["H", 0.7278, 0.7178, 0.8716], ["H", 0.8366, 0.3041, 0.8423], ["H", 0.3948, 0.2724, 0.8945]]}, "definitions": "The barrier for holes is the channel's valence edge less the insulator's, and that for electrons is the insulator's conduction edge less the channel's. By our own rule, the glass's valence edge passes over one filled level for every 20 anions, which in oxides usually puts it 0.2 to 0.7 eV under the highest, and with nitrogen can put it further. Its conduction edge passes over up to as many empty levels that are spread over fewer than ten atoms.", "run_times": ["r²SCAN and HSE06 on the channel in our DFT code, 2 runs (3 to 12 atoms): 22 to 28 s each on 16 vCPUs (AMD EPYC, Intel Xeon).", "melt, quench and vibrations of the glass with PET-MAD, 6 runs (108 atoms): 1,453 to 2,055 s each on 4 vCPUs (AMD EPYC).", "r²SCAN relaxation of the glass in our DFT code, 6 runs (108 atoms): 130 to 742 s each on 16 vCPUs (AMD EPYC).", "levels of the glass in our DFT code, once with HSE06 and twice with dielectric-dependent PBE0, 6 runs (108 atoms): 203 to 327 s each on 16 vCPUs (AMD EPYC).", "melt and quench of the film with PET-MAD, 16 runs (138 atoms): 808 to 5,448 s each on 4 vCPUs (AMD EPYC, Intel Xeon).", "relaxation of the sheet on the film with PET-MAD and D3, 16 runs (174 atoms): 375 to 2,332 s each on 4 vCPUs (AMD EPYC).", "r²SCAN+rVV10 relaxation of the stack in our DFT code, 16 runs (174 atoms): 80 to 173 s each on 16 vCPUs (AMD EPYC)."]}